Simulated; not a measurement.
{"formula": "BaClF", "space_group": "P4/nmm", "property": "relaxed structure and ground state", "method": {"name": "PBE", "program": "dft", "in_general": "The crystal is relaxed with density functional theory in a plane-wave PAW code, using PBE, a GGA functional, with spin. DFT starts from a learned potential's guess (PET-MAD or PET-OMat) where that lies near the starting structure, and from the starting structure too where the guess goes far. A few collinear magnetic orders are tried wherever a moment survives, and the relaxation keeps the starting symmetry unless such an order lowers it. All this is at 0 K, for perfectly ordered crystals, without zero-point energy, spin–orbit coupling, a Hubbard U or long-range dispersion forces."}, "values": {"volume_Å3_per_atom": 23.98, "density_g_per_cm3": 4.43, "formation_energy_eV_per_atom": -3.3, "band_gap_eV": 5.44, "least_direct_gap_eV": 5.44, "magnetic_order": "none"}, "structure": {"origin_choice": 2, "cell": {"a": 4.432, "c": 7.325}, "sites": [["Ba", "2c", 0.25, 0.25, 0.2042], ["Cl", "2c", 0.25, 0.25, 0.6469], ["F", "2a", 0.75, 0.25, 0]], "relaxed_in": "PBE", "starting_structure": "a measured one from the Crystallography Open Database", "before_relaxation": {"space_group": "P4/nmm", "origin_choice": 2, "cell": {"a": 4.394, "c": 7.225}, "sites": [["Ba", "2c", 0.25, 0.25, 0.2049], ["Cl", "2c", 0.25, 0.25, 0.6472], ["F", "2a", 0.75, 0.25, 0]]}}, "measured": ["Measured at an unlisted temperature: a = 4.394 Å and c = 7.225 Å (Sauvage, Acta Crystallographica B, 1974; COD 9013891). The relaxed volume is 3.1% larger. In the measured cell, the relaxed fractional coordinates put every atom within 0.01 Å of its measured place."], "notes_on_the_results": {"notes": ["Relaxed BaClF: space group P4/nmm, 6 atoms in the primitive cell, 23.98 Å³ per atom, 4.43 g/cm³", "Neighbours: Ba has 4 F at 2.67 Å and 5 Cl (1 at 3.24 and 4 at 3.32 Å). Cl has 5 Ba (1 at 3.24 and 4 at 3.32 Å). F has 4 Ba at 2.67 Å.", "Formation energy: −3.300 eV per atom, from bcc Ba (space group Im-3m), Cl₂ molecules and F₂ molecules.", "Magnetism: no moments survive from a start with parallel spins.", "Band gap (PBE): 5.44 eV, direct, at Γ."]}, "run_times": {"this_calculation": ["PBE single point, 2 runs (6 atoms): 2 s (294 k-points) and 3 s (64 k-points, spin-polarised) on 4 vCPUs (AMD EPYC).", "PBE relaxation (6 atoms, 64 k-points, 6 steps): 6 s on 4 vCPUs (AMD EPYC).", "PBE single point with band energies, 2 runs (6 atoms, 64 k-points): 2 s (bands at 3 k-points) and 3 s (bands at 63 k-points) on 4 vCPUs (AMD EPYC).", "Together these used 64 vCPU-seconds."]}}